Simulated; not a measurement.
{"formula": "SnS2", "space_group": "P-3m1", "property": "point defect", "of": {"defect": "Cl on S's site"}, "method": {"name": "r²SCAN+rVV10 supercell at one k-point, searched from several starting structures in PBEsol, corrected for its size, and set against HSE06's band edges, with the energies of the states that are stable or nearly so from a larger supercell of 108 atoms", "program": "VASP 6.6.1, with our DFT code for the band edges and the permittivity, and pydefect 0.10.1 for the correction", "known_error": "Twenty donors' levels were 0.15 eV from measured ones on average, but the seven deeper than 0.1 eV were 0.4 off and the worst 1.4; formation energies were 0.5 eV off for Schottky and Frenkel pairs, nearly all in halides, and a like calculation of neutral oxygen vacancies was 0.8 eV off; those tests had no larger supercell."}, "notes": ["Charges from +1 to −1 were calculated, in a supercell of 54 atoms whose images lie 11.0 Å apart. There, at one mean-value k-point, away from Γ, VASP relaxed eight defect structures with PBEsol, and then, with r²SCAN+rVV10, the best at each charge that the defect held. A relaxation stops, often at its first step in the second functional, once it is predicted to gain under 4 meV more in the first or 8 meV in the second, and that gain is counted. One that runs out of steps may have up to 50 meV left. The size correction (after Kumagai and Oba) uses a static permittivity of 5.6 to 17.0 by axis.", "Only the nearest neighbours are listed, so longer bonds may be left out.", "The remaining notes are on the crystal's structure and ground state.", "The gap in r²SCAN+rVV10 is typically 20 to 30% too narrow, by our tests."], "caution": "Some of these results are doubtful; see the notes after them.", "values": {"host_band_gap_eV": 2.32, "stable_charges": [1, 0], "further_charges_may_be_stable": true, "transition_levels": [{"charges": "+1/0", "above_valence_band_eV": null, "below_conduction_band_eV": null}], "formation_energy_with_fermi_level_at_valence_band_top_eV": {"+1": -1.21, "0": null}, "formation_energy_with_fermi_level_in_mid_gap_eV": -0.05, "growth_for_these_energies": {"favours_the_defect": "most", "chemical_potentials_from_elements_at_0_K_eV": {"Cl": -1.56, "S": -0.52}, "in_equilibrium_with": ["solid SnCl₂ from the Materials Project"]}, "unpaired_electrons": {"+1": 0, "0": 1}}, "structure": {"cell": {"a": 3.661, "c": 5.965}, "sites": [["Sn", "1a", 0, 0, 0], ["S", "2d", "1/3", "2/3", 0.2455]], "relaxed_in": "r²SCAN+rVV10", "starting_structure": "a calculated one from the Materials Project"}, "ground_state": {"method": "r²SCAN+rVV10", "program": "our DFT code", "energy_above_hull_meV_per_atom": 0, "magnetic_order": "none"}, "notes_on_the_results": {"notes": ["Aligned by the mean electrostatic potential, HSE06's valence-band top lies 0.39 eV below r²SCAN+rVV10's, and its conduction-band bottom 0.19 eV above r²SCAN+rVV10's, whose gap is 1.74 eV with the supercell's settings. These values leave out spin–orbit coupling, which hardly changes the ground state's gap. Unless it is said below, a deep level stays put while those edges move, so its depth changes by that edge's shift.", "With r²SCAN+rVV10, VASP also relaxed the states that are stable or nearly so in a larger supercell, of 108 atoms whose images lie 14.0 Å apart, and corrected them likewise. That changed their energies by −0.06 eV at +1, −0.05 eV at 0 and +0.12 eV at 0 with the electron trapped. The results include those changes, while the structures, the relaxation that follows a capture and any other state's energy are the first cell's. Counting from the valence-band top, the first cell alone gave (+1/0) at 1.89 eV. Not all of that is settled. A still larger cell might move (+1/0) by up to as much again, either way.", "It isn't known whether the defect can turn negative.", "At a charge of +1, it has 3 Sn at 2.73 to 2.78 Å, where S had 3 Sn at 2.57 Å. At a charge of 0 the defect has the localised electron. 28% of its orbital is on one Sn, with 32% in all on four S nearby. The Sn's 5 bonds to S, of 2.50 to 2.54 Å, lengthen by between 0.04 and 0.09 Å, and its bond to Cl, of 2.78 Å, lengthens by 0.08 Å.", "The following capture's numbers are only for information, and aren't settled, since the energy of one of its two charges isn't. At a charge of 0 the defect can capture a hole from the valence-band top, which frees 2.07 eV. The atoms then move, by 1.5 amu^½ Å in mass-weighted distance, and give 0.34 eV to phonons, so the emission peaks at 1.73 eV. Of that relaxation, 0.14 eV is the correction for the cell's size, mostly for the ions' polarisation beyond it. The motion and its forces are only those within the cell. By the forces that set off that motion, the phonons' mean energy is 33 meV, and so the Huang–Rhys factor is 11. That makes the band 0.25 eV wide at half its height in the cold, and 0.33 eV at 300 K. The two states' parabolas cross 2.2 eV up, which is the classical barrier to capture without light. Any error in HSE06's gap passes into these energies.", "At a charge of 0 the electron is loosely trapped. In our tests such ones came out up to 1.1 eV deeper than in HSE06, so that charge's energy and levels aren't settled.", "These numbers aren't settled, and are only for information. With the Fermi level at the valence-band top, the formation energy came out at 0.87 eV at a charge of 0. A localised carrier's energy is from an orbital of the distorted cell without it, and moves with its band edge from r²SCAN to HSE06. Counted from the valence-band top, the runs put the level (+1/0) at 2.07 eV.", "Cl₂ is taken as no richer than at 1000 K and 1 bar, and all else is at 0 K. With the Fermi level less than 1.21 eV above the valence-band top its energy is below zero, so it would form until it had pushed the Fermi level back."]}, "run_times": {"this_property": ["Our DFT code, r²SCAN single point, 2 runs (3 atoms): 4 s (196 k-points) and 5 s (700 k-points) on 4 vCPUs (AMD EPYC).", "Our DFT code, r²SCAN single point with band energies, 4 runs (3 atoms): from 3 s (196 k-points, bands at 32 k-points) to 4 s (288 k-points, bands at 4 k-points) on 4 vCPUs (AMD EPYC), summing to 15 s.", "Our DFT code, HSE06 single point with band energies (3 atoms, 196 k-points, bands at 6 k-points): 25 s on 16 vCPUs (AMD EPYC).", "Our DFT code, r²SCAN DFPT Γ-point phonons, permittivity and Born charges with their ground state (3 atoms, 243 k-points, 243-point k-mesh for the density and further k-points of its own for the field's response): 14 s on 4 vCPUs (AMD EPYC).", "pydefect, finite-size charge corrections, 14 runs: 2 to 5 s each on 4 vCPUs, summing to 39 s.", "Its runs, timed or not, include those on the perfect crystal, and any on an element, but not those behind its hull of competing phases."]}}